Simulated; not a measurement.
{"formula": "LaWN3", "space_group": "C2/c", "property": "electric field gradients and quadrupole couplings", "method": {"name": "r²SCAN", "program": "dft", "known_error": "In our tests on 74 crystals, 83 quadrupole couplings of various elements lay typically 10% from the measured ones, and within 25% four times in five, though small ones can be far off."}, "notes": ["The gradients are for atoms at rest. Vzz is the tensor's principal value of largest size. A coupling is the size of eQVzz/h, for the isotope's tabulated quadrupole moment Q (Stone, IAEA, INDC(NDS)-0833, 2021). A site's number counts its element's sites in the structure's order.", "Spin–orbit coupling is left out, which can move the gradients at and beside W. In our tests it moved some heavy elements' by next to nothing, and Bi's in Bi₂Se₃ by over half.", "We haven't compared a gradient at W with measurement, so the known error doesn't cover it.", "The remaining notes are on the crystal's structure and ground state.", "The gap in r²SCAN is typically 20 to 30% too narrow, by our tests."], "caution": "Some of these results are doubtful; see the notes after them.", "structure": {"cell": {"a": 10.86, "b": 10.145, "c": 6.332, "beta": 108.14}, "sites": [["La", "4e", 0, 0.0938, 0.25], ["La", "4e", 0, 0.69, 0.25], ["W", "8f", 0.2087, 0.4114, 0.2516], ["N", "8f", 0.1152, 0.1111, 0.6553], ["N", "8f", 0.1323, 0.2587, 0.1458], ["N", "8f", 0.1518, 0.4799, 0.4934]], "relaxed_in": "r²SCAN", "starting_structure": "a calculated one from the Alexandria database"}, "values": {"sites": {"La1": {"Vzz_1e21_V_per_m2": 10.8, "asymmetry": 0.29, "isotope": "139La", "quadrupole_coupling_size_MHz": 53.5, "highest_NQR_line_MHz": 11.4}, "La2": {"Vzz_1e21_V_per_m2": 20.2, "asymmetry": 0.27, "isotope": "139La", "quadrupole_coupling_size_MHz": 101, "highest_NQR_line_MHz": 21.4}, "W": {"Vzz_1e21_V_per_m2": 15.2, "asymmetry": 0.61}, "N1": {"Vzz_1e21_V_per_m2": 1.52, "asymmetry": 0.82, "Vzz_axis": "at 89° to its shortest bond (to W)", "isotope": "14N", "quadrupole_coupling_size_MHz": 0.752, "highest_NQR_line_MHz": 0.719}, "N2": {"Vzz_1e21_V_per_m2": -2.59, "asymmetry": 0.29, "Vzz_axis": "towards a neighbouring W", "isotope": "14N", "quadrupole_coupling_size_MHz": 1.28, "highest_NQR_line_MHz": 1.05}, "N3": {"Vzz_1e21_V_per_m2": 0.95, "asymmetry": 0.73, "Vzz_axis": "at 88° to its shortest bond (to W)", "isotope": "14N", "quadrupole_coupling_size_MHz": 0.469, "highest_NQR_line_MHz": 0.437}}}, "ground_state": {"method": "r²SCAN", "program": "dft", "energy_above_hull_meV_per_atom": 34, "magnetic_order": "none"}, "notes_on_the_results": {"notes": ["By Löwdin's projections, N1's p orbital along the axis of Vzz holds 1.37 electrons, and the two across it 1.39 each on average; N2's p orbital along the axis of Vzz holds 1.36 electrons, and the two across it 1.35 each on average; N3's p orbital along the axis of Vzz holds 1.42 electrons, and the two across it 1.41 each on average. These counts move charge from anions to cations, so they compare only between sites with like neighbours, and to about 0.03 electron. In our tests an imbalance of under 0.2 electron followed the gradient poorly.", "Where the asymmetry is near 1, Vzz's sign and axis say little.", "The remaining notes are on the crystal's structure and ground state.", "The crystal lies 34 meV per atom above another structure of this formula, one from the Materials Project in space group R3c."]}, "run_times": {"this_property": ["r²SCAN single point with electric field gradients (20 atoms, 120 k-points): 16 s on 16 vCPUs (Intel Xeon).", "r²SCAN single point (20 atoms, 120 k-points): 18 s on 16 vCPUs (Intel Xeon).", "Together these used 9.1 vCPU-minutes."]}}